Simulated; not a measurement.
{"formula": "Cr5Al", "space_group": "Cmmm", "property": "Bader charges", "method": {"name": "r²SCAN, with Bader's analysis of the density", "program": "our DFT code", "known_error": "In our tests on over 100 crystals, our DFT code's and VASP's mean charges of an element differed by 0.01 e in the median, and by about 0.3 e at most, in perchlorates, where our DFT code's match a calculation with all the electrons."}, "notes": ["Sites are numbered by element in the order of the structure's list, and are given only where an element's atoms differ by 0.05 e or more.", "A Bader charge is not an oxidation state: in a salt it's usually smaller, and in an alloy it also counts how the atoms share the space.", "Our own script averages the atoms' charges, and gives any maximum of the density on a bond between two like atoms of a non-metal or metalloid to those atoms.", "The remaining notes are on the crystal's structure and ground state.", "r²SCAN puts the magnetic metals Cr, Fe and Co too low in energy beside many of their compounds, so one that has been made can seem unstable, most of all where that element is among its competing phases.", "r²SCAN can choose the wrong magnetic order, or give one to a crystal that really has none."], "caution": "The crystal's structure or ground state is in some doubt; see the notes after the results.", "values": {"mean_charges_e": {"Cr": -0.09, "Al": 0.46}, "charges_of_unlike_sites_e": {"Cr1": -0.27, "Cr2": 0.0, "Cr3": -0.09}, "mean_basin_volumes_Å3": {"Cr": 13.6, "Al": 11.6}}, "structure": {"cell": {"a": 2.994, "b": 12.637, "c": 4.218}, "sites": [["Cr", "2a", 0, 0, 0], ["Cr", "4i", 0, 0.3359, 0], ["Cr", "4j", 0, 0.1707, 0.5], ["Al", "2c", 0.5, 0, 0.5]], "relaxed_in": "r²SCAN", "starting_structure": "a calculated one from the Alexandria database"}, "ground_state": {"method": "r²SCAN", "program": "our DFT code", "energy_above_hull_meV_per_atom": 16, "magnetic_order": "antiferromagnetic"}, "notes_on_the_results": {"notes": ["The remaining notes are on the crystal's structure and ground state.", "Calculated moments can open a gap as narrow as this crystal's in one that is really a metal, as r²SCAN's do in TaSe₂, though a real gap may also be wider."]}, "run_times": {"this_property": ["Our DFT code, r²SCAN single point with Bader charges (12 atoms, 252 k-points, spin-polarised): 2.4 min on 4 vCPUs (Intel Xeon)."]}}